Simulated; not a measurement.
{"step": "SiH3Cl* → SiH2Cl* + H*", "face": "CoSi₂(110)", "about": "Part of a network of reactions for the thermal atomic layer deposition of CoSi2 on itself. The slab was cut from the crystal at rev-vdW-DF2's lattice (a = 5.349 Å), and is 7.6 Å thick, with its lowest 60% of atoms held and Co and Si outermost. In rev-vdW-DF2 its surface energy is 16% above that of the lowest face that was tried, (111), at chemical potentials midway between those of the film's equilibria with its two neighbouring solids. In rev-vdW-DF2's tests of this slab with Cl, CO and an adatom, a finer k-mesh than the energies' moved an energy of adsorption by up to 0.03 eV (1.8%), a wider cell (where the site was the same) by 0.02 eV (1.3%), and more held layers by 0.03 eV (1.8%), where the percentages are of those energies' mean size.", "method": "Plane-wave PAW DFT in our DFT code. rev-vdW-DF2 made the structures and vibrations, from starts that learned potentials proposed, and r²SCAN+rVV10, optB88-vdW and RPBE are single points on those structures. optB88-vdW is close kin to rev-vdW-DF2, so their agreement shows little, and RPBE has no dispersion, so it binds large fragments too weakly. A star marks what is adsorbed. Each fragment is alone in its cell on a clean face, where a film that grows is crowded and rough. Energies are electronic, with no zero-point energy unless they say so. The slab is Co30Si60, with its lowest 54 atoms held, in a cell of 1.21 nm² by 25 Å, with a dipole correction. Its k-mesh is 2×2 shifted for structures and 3×3 shifted for energies, which are extrapolated from a Gaussian smearing of 0.2 eV. Each energy had a search for lower electronic states. rev-vdW-DF2's also tested for a magnet, and the other methods have spin only where it found one. Wavenumbers are with the slab held still, so by the reduced mass the stretch of a bond to one of its atoms is too low, by up to about half where that atom is much the lighter. Reactants and products are each at their lowest found, and apart, from runs that aren't among those timed here. For a metal complex that any cycle doses, a whole silane, H2, O2, O3 and N2O, that is only among the forms in which it lands from the gas. Free molecules and solids were relaxed in rev-vdW-DF2 too, in cells and meshes of their own, and each method has one cutoff for them and the slab. Atoms count as bonded within 1.22 times the sum of their covalent radii plus 0.1 Å, and hollows of different stacking aren't told apart.", "search": "The learned potential PET-MAD began 18 scans and 40 guesses with the bonds half made, and refined the lowest. DFT tried 1 of the lowest paths, and a lower one may exist. Moves between sites and conformers are taken to be faster than the step. One calculator jumped between all these structures, which is the likely cause of any warning on its trajectory's energy.", "known_errors": ["Against 15 barriers of small molecules on Ru, Rh, Ir and NiAl, derived from measurements (three are those of functionals that match molecular beams, one of them RPBE), the mean absolute error was 0.41 eV (46% of the mean size) in rev-vdW-DF2, 0.50 (55%) in r²SCAN+rVV10, 0.35 (39%) in optB88-vdW and 0.16 (18%) in RPBE. On average rev-vdW-DF2 put the 7 from the gas 0.56 eV (77%) too low, the 5 splittings on the surface 0.29 eV (31%) too low and the 3 recombinations 0.28 eV (22%) too high. In rev-vdW-DF2, 29 differences between them of over 0.2 eV (0.87 on average) were 58% off, and 86% had the right sign. So rev-vdW-DF2 missed our pass mark (0.2 eV and 25%, with differences under 50% off and 85% right in sign). RPBE met it. Trends between faces are barely tested. No measured case had a halogen, a precursor or a large ligand, or was on Mo or a silicide.", "A random 162 steps were searched again on PET-MAD alone, about three times as hard and from another seed. In rev-vdW-DF2 its top was over 0.1 eV lower (about 14% of a typical barrier) in 24, and that much higher in 11. Only 10 of the lower ones were converged saddles that lead to the products, and those were at most 0.5 eV lower.", "As a test of the program alone, VASP made r²SCAN+rVV10 single points on the same structures for 1099 steps of smaller fragments without spin. Its barriers differed from our DFT code's by a mean 0.004 eV (0.6% of their mean size), and by at most 0.03."], "outcome": "The top is a saddle that was converged on DFT's forces, with a negative curvature along its mode. DFT relaxations from its two sides gave the structures before and after it. Those could stop at 0.05 eV/Å, so either may be a shelf and no true minimum. The saddle's mode hardly changes the reacting Si–H distance, so it's mainly another motion, such as a turn, a slide or an approach to the slab.", "top_above_the_reactants_eV": {"rev-vdW-DF2": 0.06, "r²SCAN+rVV10": 0.08, "optB88-vdW": 0.05, "RPBE": 0.05, "range": "0.03 eV, of values near zero (0.03 eV without RPBE)"}, "top_above_the_free_molecule_eV": {"rev-vdW-DF2": -0.38, "r²SCAN+rVV10": -0.43, "optB88-vdW": -0.44, "RPBE": 0.21, "range": "0.65 eV, 178% of their mean size (0.06 eV without RPBE)", "signs": "differ, but only by RPBE's"}, "reaction_energy_eV": {"rev-vdW-DF2": -0.92, "r²SCAN+rVV10": -1.23, "optB88-vdW": -0.77, "RPBE": -0.81, "range": "0.46 eV, 49% of their mean size (0.46 eV without RPBE)", "signs": "agree"}, "rates": {"about": "By transition-state theory, at kT/h over the highest in free energy of the top and the two sides, with no tunnelling, diffusion or count of equivalent paths. Where two fragments meet, a constant is per site, and is to be multiplied by both coverages. The adsorbate's atoms vibrate harmonically on a rigid slab, with imaginary modes and those under 50 cm⁻¹ raised to that, which understates the entropy of what is loosely bound.", "°C": [200, 300, 400], "forward": {"rev-vdW-DF2_zero_point_change_to_the_top_eV": -0.01, "rev-vdW-DF2_prefactor_over_the_top_at_300_°C_per_s": "1.1e+12", "log10_rate_constant_per_s": {"rev-vdW-DF2": [11.6, 11.6, 11.7], "r²SCAN+rVV10": [11.4, 11.5, 11.6], "optB88-vdW": [11.7, 11.7, 11.8], "RPBE": [11.7, 11.7, 11.8], "range": [0.3, 0.2, 0.2], "range_without_RPBE": [0.3, 0.2, 0.2]}}, "backward": {"rev-vdW-DF2_zero_point_change_to_the_top_eV": 0.02, "rev-vdW-DF2_prefactor_over_the_top_at_300_°C_per_s": "2.2e+13", "log10_rate_constant_per_s": {"rev-vdW-DF2": [2.6, 4.5, 5.9], "r²SCAN+rVV10": [-0.8, 1.7, 3.5], "optB88-vdW": [4.4, 6.0, 7.1], "RPBE": [3.9, 5.6, 6.8], "range": [5.2, 4.3, 3.6], "range_without_RPBE": [5.2, 4.3, 3.6]}}, "from_the_gas": {"about": "Of an ideal gas that is trapped at every collision, and then either leaves or takes this step, on 15 sites a nm².", "collisions_per_site_and_s_at_10_Pa": [9900.0, 9000.0, 8300.0], "log10_chance_per_collision": {"rev-vdW-DF2": [-0.2, -0.5, -0.7], "r²SCAN+rVV10": [-0.1, -0.2, -0.4], "optB88-vdW": [-0.1, -0.2, -0.4], "RPBE": [-6.0, -5.4, -5.0], "range": [5.9, 5.2, 4.6], "range_without_RPBE": [0.1, 0.3, 0.3]}}}, "in_rev-vdW-DF2": {"apart": {"SiH3Cl*": "Cl to 1 Co", "H*": "H to 1 Co and 1 Si", "SiH2Cl*": "Si to 1 Co and 1 Si; H to 1 Co"}, "along_the_path": {"before": {"eV_against_the_top_on_the_structures_mesh": -0.03, "parting_Si1–H3_Å": 1.49, "bonded": "Cl to 1 Co"}, "top": {"eV_against_the_top_on_the_structures_mesh": 0.0, "parting_Si1–H3_Å": 1.51, "bonded": "no bond to the slab"}, "after": {"eV_against_the_top_on_the_structures_mesh": -0.64, "parting_Si1–H3_Å": 2.5, "bonded": "Si to 1 Co and 1 Si; H to 1 Co and 1 Si"}}, "at_the_top": {"bonds_to_the_slab_Å": "none, and the nearest contact is 2.31 Å", "own_bonds_Å": {"Si1–H2": 1.48, "Si1–H3": 1.51, "Si1–H4": 1.49, "Si1–Cl5": 2.1}, "bader_charge_e": 0.0, "bader_charges_e": {"Si1": 2.64, "H2": -0.64, "H3": -0.64, "H4": -0.63, "Cl5": -0.73}, "work_function_eV": {"clean": 5.09, "with_it": 4.6}, "largest_move_of_a_slab_atom_Å": 0.14, "wavenumbers_cm-1": "18i 49 68 73 127 216 472 607 611 855 867 904 2004 2181 2206", "structure_Å": "Si1 0.00 0.00 3.29; H2 1.41 0.46 3.25; H3 -0.25 -1.12 2.31; H4 -0.44 -0.36 4.67; Cl5 -1.22 1.62 2.75"}}, "notes": ["SiH3Cl* is taken as it lands from the gas, with no full bond from its Si to the slab. A form with one may be much lower, and may be the one in which it lands on another face.", "In RPBE the reactant lies above the free molecule at this structure, so that method's rates here mean little."], "doubts": ["Some of these results are doubtful; see the notes after them."], "notes_on_the_results": {"doubts": ["On PET-MAD the molecule broke as it landed in 21 of 40 tries, so it probably also has a faster way to split than this one."]}, "run_times": ["a search for a fragment's poses with the learned potential PET-MAD (95 atoms): 355 s on 16 vCPUs (AMD EPYC).", "a search for a step's saddles with the learned potential PET-MAD (95 atoms): 1,997 s on 16 vCPUs (AMD EPYC).", "rev-vdW-DF2 search for a saddle and its ends in our DFT code, with the learned potential PET-MAD choosing the steps (95 atoms): 2,280 s on 16 vCPUs (Intel Xeon).", "rev-vdW-DF2 relaxation of a slab in our DFT code (90 atoms): 25 s on 16 vCPUs (AMD EPYC).", "rev-vdW-DF2 single point on a slab in our DFT code, with a search for lower electronic states, 3 runs (90 to 95 atoms): 59 to 821 s each on 16 vCPUs (AMD EPYC, Intel Xeon).", "r²SCAN+rVV10 single point on a slab in our DFT code, with a search for lower electronic states, 2 runs (90 to 95 atoms): 132 to 472 s each on 16 vCPUs (AMD EPYC, Intel Xeon).", "optB88-vdW single point on a slab in our DFT code, with a search for lower electronic states, 2 runs (90 to 95 atoms): 88 to 154 s each on 16 vCPUs (Intel Xeon).", "RPBE single point on a slab in our DFT code, with a search for lower electronic states, 2 runs (90 to 95 atoms): 38 to 90 s each on 16 vCPUs (AMD EPYC, Intel Xeon).", "rev-vdW-DF2 force constants of an adsorbate by finite differences in our DFT code (95 atoms): 1,535 s on 16 vCPUs (AMD EPYC)."]}